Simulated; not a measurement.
{"formula": "YF3", "space_group": "Cmcm", "property": "orbital make-up of the electronic states", "method": {"name": "r²SCAN, with Löwdin's projections of the states", "program": "our DFT code", "known_error": "In our tests on 61 crystals, our DFT code and VASP agreed within 0.05 eV on a centre and 1 point on a share nine times in ten, but another choice of orbitals often changes a share by 10 to 60% of itself, and typically moves a centre by 0.1 eV, or by 0.3 for an early metal's d and 0.7 for a metal's p."}, "notes": ["Our DFT code projects the states on free atoms' orbitals, made orthogonal by Löwdin's method, and our own script averages over energy, so counts and shares are approximate.", "A shell's centre is the mean energy of the middle 80% of its filled states, over all its element's atoms, and its marks are the means around their 10% and 90% points. Its count includes its share of the bonds, so a formally empty shell has one too.", "What a shell has below the lowest energy that is counted, as in the 2s bands of N, O and F, is left out, so its count can be short.", "Energies are from the valence-band top, and states are counted down to −12 eV. A shell may have gaps between its marks, so its centre is a mean and needn't be a level. Weight in a distant band can pull a mark far out, and the centre too.", "The shares of the highest filled and the lowest empty state are means over any states that are degenerate with them. Those within 0.3 eV can differ, since a flatter band nearby can outweigh that state.", "The rest of the states lies in shells that aren't named, such as most elements' outer s, or in no orbital, as between the atoms. Most metals' empty p shells aren't projected on, so their neighbours' counts and shares take in part of that weight.", "The d shell of Y is wide enough to take in part of the neighbours' states, so its weight in the filled states can be too high.", "The remaining notes are on the crystal's structure and ground state.", "The gap of a halide in r²SCAN is typically 25 to 35% too narrow, by our tests."], "structure": {"cell": {"a": 3.588, "b": 7.747, "c": 6.886}, "sites": [["Y", "4c", 0, 0.2511, 0.25], ["F", "4c", 0, 0.5506, 0.25], ["F", "8f", 0, 0.1565, 0.5663]], "relaxed_in": "r²SCAN", "starting_structure": "a calculated one from the Open Quantum Materials Database"}, "values": {"filled_shells": {"Y 4d": {"electrons_per_atom": 0.9, "centre_eV": -2.39, "lower_mark_eV": -3.3, "upper_mark_eV": -1.0}, "F 2p": {"electrons_per_atom": 5.6, "centre_eV": -1.52, "lower_mark_eV": -3.0, "upper_mark_eV": -0.3}}, "shares_within_0.3_eV_of_the_valence_band_top_percent": {"F 2p": 99, "Y 4d": 1, "the rest": 1}, "shares_within_0.3_eV_of_the_conduction_band_bottom_percent": {"Y 4d": 85, "F 2p": 4, "the rest": 11}, "shares_of_the_highest_filled_state_percent": {"F 2p": 99, "the rest": 1}, "shares_of_the_lowest_empty_state_percent": {"Y 4d": 83, "F 2p": 5, "the rest": 13}}, "ground_state": {"method": "r²SCAN", "program": "our DFT code", "energy_above_hull_meV_per_atom": 27, "magnetic_order": "none"}, "notes_on_the_results": {"notes": ["The remaining notes are on the crystal's structure and ground state.", "The crystal lies 27 meV per atom above another structure of this formula, a measured one (COD 4124705) in space group Pnma."]}, "run_times": {"this_property": ["Our DFT code, r²SCAN single point with density of states (8 atoms, 256 k-points, 2,312-point k-mesh for the density of states): 5 s on 16 vCPUs (AMD EPYC)."]}}